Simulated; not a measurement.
{"formula": "LaIn3Cl6", "space_group": "P2_1/c", "property": "Bader charges", "method": {"name": "r²SCAN+rVV10, with Bader's analysis of the density", "program": "our DFT code", "known_error": "In our tests on over 100 crystals, our DFT code's and VASP's mean charges of an element differed by 0.01 e in the median, and by about 0.3 e at most, in perchlorates, where our DFT code's match a calculation with all the electrons."}, "notes": ["A Bader charge is not an oxidation state: in a salt it's usually smaller, and in an alloy it also counts how the atoms share the space.", "Our own script averages the atoms' charges, and gives any maximum of the density on a bond between two like atoms of a non-metal or metalloid to those atoms.", "The remaining notes are on the crystal's structure and ground state.", "The gap of a halide in r²SCAN+rVV10 is typically 25 to 35% too narrow, by our tests."], "values": {"mean_charges_e": {"La": 2.1, "In": 0.8, "Cl": -0.75}, "mean_basin_volumes_Å3": {"La": 20.7, "In": 30.5, "Cl": 33.5}}, "structure": {"cell": {"a": 7.221, "b": 8.388, "c": 12.009, "beta": 120.38}, "sites": [["La", "2a", 0, 0, 0], ["In", "2d", 0.5, 0, 0.5], ["In", "4e", 0.298, 0.0793, 0.7573], ["Cl", "4e", 0.0712, 0.0699, 0.2462], ["Cl", "4e", 0.2246, 0.7149, 0.0791], ["Cl", "4e", 0.3758, 0.1533, 0.0441]], "relaxed_in": "r²SCAN+rVV10", "starting_structure": "a calculated one from the Alexandria database"}, "ground_state": {"method": "r²SCAN+rVV10", "program": "our DFT code", "energy_above_hull_meV_per_atom": 81, "magnetic_order": "none"}, "run_times": {"this_property": ["Our DFT code, r²SCAN+rVV10 single point with Bader charges (20 atoms, 60 k-points): 27 s on 16 vCPUs (Intel Xeon)."]}}